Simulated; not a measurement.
{"formula": "N3S3F3", "space_group": "R-3", "property": "refractive index and optical absorption", "method": {"name": "r²SCAN+rVV10 by independent particles, moved to HSE06's gap, without excitons, local fields, phonons or spin–orbit coupling", "program": "dft", "known_error": "In our tests on three crystals of molecules or rare-gas atoms the refractive index was 6 to 9% too high, partly because their relaxed cells are denser than the measured ones."}, "notes": ["Local fields, which are strong in a molecule or a molecular ion, would lower the index most along its bonds, and can halve the birefringence.", "The onsets rest on HSE06's gap, which is too narrow in such crystals, and leave out excitons, which lower a real edge and so take back much of that error, or reverse it. In our two tests, that gap lay 0.3 and 0.4 eV above the measured edge of absorption.", "Coordinates of k are in the reciprocal axes of the conventional cell.", "The remaining notes are on the crystal's structure and ground state.", "In a crystal of molecules, the gap in r²SCAN+rVV10 was typically 35 to 45% narrower than by G₀W₀ in our tests."], "values": {"refractive_index_at_long_wavelengths": 1.79, "electronic_permittivity": 3.2, "refractive_index_at_589_nm": 1.82, "refractive_index_at_589_nm_by_polarisation": {"across c": 1.87, "along c": 1.73}, "birefringence_at_long_wavelengths": 0.124, "birefringence_at_589_nm": 0.135, "abbe_number": 34, "onset_of_direct_absorption_at_1_per_μm_eV": 5.51, "onset_above_band_gap_eV": 0.05, "onset_of_direct_absorption_at_10_per_μm_eV": 5.53, "direct_absorption_at_589_nm_per_μm": 0, "efficiency_of_an_ideal_solar_cell_0.5_μm_thick_by_direct_absorption_percent": 0.0}, "structure": {"cell": {"a": 10.068, "c": 9.157}, "sites": [["N", "18f", 0.0311, 0.1658, 0.3345], ["S", "18f", 0.0333, 0.1758, 0.6902], ["F", "18f", 0.0345, 0.191, 0.8689]], "relaxed_in": "r²SCAN+rVV10", "starting_structure": "a calculated one from the Materials Project"}, "ground_state": {"method": "r²SCAN+rVV10", "program": "dft", "energy_above_hull_meV_per_atom": 392, "magnetic_order": "none"}, "notes_on_the_results": {"notes": ["Every transition is moved up by 1.11 eV, which makes the least direct gap 5.51 eV, as in HSE06. The band gap in HSE06 is 5.46 eV, and without phonons nothing is absorbed between the two.", "The transition across r²SCAN+rVV10's least direct gap, at a point near k = (0.83, −0.75, 0.52), is weak: its Kane energy 2|p|²/m is 0.44 eV, as a mean over polarisations (0.31 across c and 0.68 along c). Several states lie at each end, and the Kane energy is summed over those at one end. The first transition at that point whose mean Kane energy is 1 eV or more lies 0.99 eV higher. But absorption is strong just above that gap, so the transition across the least direct gap doesn't describe the edge.", "Up to 13 eV, the mean ε₂, smoothed by 0.1 eV, has 5 peaks, of which the lowest in energy and the most prominent are 8.1 at 6.6 eV, 2.1 at 7.7 eV, 3.0 at 9.1 eV and 5.2 at 10.3 eV."]}, "run_times": {"this_property": ["HSE06 single point with band energies (18 atoms, 3×3×3 k-mesh, bands at 4 k-points): 30 s on 16 vCPUs (Intel Xeon).", "r²SCAN+rVV10 single point with independent-particle optics (18 atoms, 81 k-points, 111 bands, k·p interpolation between the k-points): 48 s on 4 vCPUs (Intel Xeon).", "r²SCAN+rVV10 single point with independent-particle optics (18 atoms, 81 k-points, 1 k-point for the optics, 33 empty bands): 21 s on 4 vCPUs (Intel Xeon).", "Together these used 13 vCPU-minutes."]}}